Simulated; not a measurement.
{"formula": "RbAuC2", "space_group": "P4/mmm", "property": "effective masses", "method": {"name": "r²SCAN without spin–orbit coupling or phonons, as the bare bands' conductivity masses, averaged over each edge's carriers at 300 K", "program": "The DFT code and BoltzTraP2 26.3.1", "known_error": "In our tests against HSE06 with spin–orbit coupling, r²SCAN's mean masses were 8% off for the electrons of 12 semiconductors and 13% off for the holes of nine, which were mostly too light."}, "notes": ["A carrier's mass is the harmonic mean over directions.", "The distance to the next band is the least at one k-point, among the states within 0.1 eV of the edge.", "Spin–orbit coupling on its heavy atoms can change the masses markedly.", "Spin–orbit coupling splits a degenerate valence top, and can make the holes' density-of-states mass lighter.", "The remaining notes are on the crystal's structure and ground state.", "In an intermetallic compound, boride, carbide or silicide of a transition metal, the gap in r²SCAN can be too wide as well as too narrow.", "With spin–orbit coupling a gap in r²SCAN is usually too narrow, so it needn't be nearer the real one than the gap without."], "values": {"electron_mass_mₑ": 0.45, "electron_masses_by_direction_mₑ": {"in the ab plane": 0.93, "along c": 0.22}, "electron_density_of_states_mass_mₑ": 1.7, "effective_density_of_conduction_states_at_300_K_per_cm3": 5.7e+19, "conduction_bottom_at": "A", "distance_to_the_next_conduction_band_eV": 0.0, "hole_mass_mₑ": 0.77, "hole_masses_by_direction_mₑ": {"in the ab plane": 3.8, "along c": 0.3}, "hole_density_of_states_mass_mₑ": 2.7, "effective_density_of_valence_states_at_300_K_per_cm3": 1.1e+20, "valence_top_at": "Z", "distance_to_the_next_valence_band_eV": 0.0}, "structure": {"cell": {"a": 4.493, "c": 5.191}, "sites": [["Rb", "1a", 0, 0, 0], ["Au", "1d", 0.5, 0.5, 0.5], ["C", "2h", 0.5, 0.5, 0.1194]], "relaxed_in": "r²SCAN", "starting_structure": "a calculated one from the Materials Project"}, "ground_state": {"method": "r²SCAN", "program": "dft", "energy_above_hull_meV_per_atom": 309, "magnetic_order": "none"}, "notes_on_the_results": {"notes": ["Two bands meet at the conduction bottom, to within 5 meV.", "Two bands meet at the valence top, to within 5 meV."]}, "run_times": {"this_property": ["r²SCAN single point with band energies, 6 runs (4 atoms, 5×5×5 k-mesh): from 6 s (bands at 60 k-points) to 12 s (bands at 320 k-points) on 4 vCPUs (AMD EPYC), summing to 48 s.", "BoltzTraP2, band interpolation and Boltzmann transport (4 atoms, 4 bands, 686 irreducible k-points): 34 s on 4 vCPUs (AMD EPYC).", "Together these used 5.5 vCPU-minutes."]}}